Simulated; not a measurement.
{"material": "amorphous Ge₃₄Sb₃₁Te₃₅", "family": "selector and phase-change alloys", "design": {"base": "Ge", "second": "Te", "second_percent": 35, "third": "Sb", "third_percent": 31, "fourth": null, "fourth_percent": 0}, "nominal_atomic_percent": {"Ge": 34.0, "Sb": 31.0, "Te": 35.0}, "method": "One cell of this glass, which learned potentials quenched from the melt and DFT then relaxed. One cell's values scatter about the glass's. The melts were cooled under a load, which was chosen to bring six trial glasses near their measured densities. So fast a quench leaves more disorder than a real glass has, and the composition may really crystallise or unmix. The cells were relaxed in r²SCAN+rVV10 at one k-point, without spin, first by VASP and then more tightly by our DFT code, which moved this cell's atoms by up to 0.08 Å. The density, the neighbours, the spectrum and HSE06's levels are our DFT code's, of the cells as it left them. The moduli, the formation energy and any dielectric constant are VASP's, of the cells as VASP had left them. A cell counts as relaxed if no force is over 0.15 eV/Å. A learned potential proposes how the ions follow a strain or a field, and directions in which it slides are pinned. That can leave one cell's modulus a fifth too high. The moduli are Voigt's averages, an upper bound. Neighbours are counted within 0.4 Å of the sum of their covalent radii but not across four-membered rings, and their means are over the atoms. The mean bond length averages each kind of bond's median. The formation energy is from the elements' crystals and molecules, whose runs had their own cutoff and k-meshes, with no correction. The electrons' responses are plain r²SCAN's. The spectrum is our DFT code's, of independent electrons on a 2×2×2 mesh, with the empty bands raised by HSE06's shift. Tauc's line is fitted where α is 100,000 to 400,000 per cm. The index is at 1550 nm, from that spectrum alone. The index leaves out the defects' absorption, below the Tauc gap or under 0.25 eV in r²SCAN. A nearly gapless cell's index can be a fifth from the others'. In plain r²SCAN this cell's gap is 0.32 eV at Γ, but 0.02 eV on the spectrum's mesh, so a gap at Γ overstates its band gap.", "check_against_measurements": {"summary": "Against measurements on chalcogenide films and glasses, this method's mean error, and its root-mean-square error in a change, were: density 3% low and 4% (32 cases, and 1 with no value); Young's modulus 14% low and 20% (32 cases); index 7% high and 11% (18 cases); dielectric constant κ 4% high and 24% (8 cases, and 2 with no value); Tauc gap 22% low and 29% (27 cases). Over amorphous materials of all sorts, they were 1% high and 2% for 50 bond lengths, and 1% high and 13% for 53 coordination numbers. Between like materials the Tauc gap did no better than predicting no change. There were too few cases to judge dielectric constant κ. No formation energy or thermal conductivity was compared. The check didn't have our DFT code's relaxation, spectra and levels, so the errors with those are untested.", "properties": {"density": {"bar": "met", "least_change_taken_as_resolved": "10%"}, "Young's modulus": {"bar": "missed, with an error in a change of 20%, against a bar of 13% and 44% for predicting no change", "least_change_taken_as_resolved": "22%"}, "refractive index": {"bar": "missed, with an error in a change of 11%, against a bar of 3.5% and 22% for predicting no change", "least_change_taken_as_resolved": "13%"}, "mean bond length": {"bar": "missed, with an error in a change of 2.7% among films, against a bar of 2% and 22% for predicting no change", "least_change_taken_as_resolved": "4%"}, "mean coordination number": {"bar": "missed, with an error in a change of 13% (15% among films), against a bar of 10% and 69% for predicting no change", "least_change_taken_as_resolved": "17%"}}, "failed": {"Tauc gap, between like materials": "an error in a change of 29%, against a bar of 9% and 24% for predicting no change"}}, "atoms_in_the_cell": {"Ge": 33, "Sb": 30, "Te": 34}, "density_g_per_cm3": 5.768, "youngs_modulus_gpa": null, "mean_coordination": 3.072, "mean_bond_length_angstrom": 2.718, "formation_energy_ev_per_atom": 0.078, "refractive_index": 5.326, "bulk_modulus_gpa": null, "shear_modulus_gpa": null, "hse06_gap_between_levels_at_gamma_ev": 0.428, "failures": ["It gave no response to a field. As VASP had left it, its gap in r²SCAN is under 0.25 eV, which is too narrow for a finite field."], "structure_from_the_learned_potential": {"cubic_cell_side_angstrom": 14.378, "positions_angstrom": {"Ge": [[8.717, 5.454, 14.352], [9.133, 10.35, 11.038], [5.0, 5.007, 0.16], [1.185, 4.071, 3.415], [7.333, 8.722, 8.022], [9.65, 9.211, 13.176], [2.492, 8.892, 4.961], [12.222, 4.942, 7.491], [1.398, 2.459, 13.71], [12.609, 7.986, 10.472], [3.441, 8.379, 11.913], [10.077, 5.973, 6.854], [12.912, 13.448, 5.142], [2.349, 6.552, 5.678], [9.251, 7.391, 8.66], [1.348, 3.493, 8.09], [0.169, 9.677, 4.879], [8.981, 6.107, 10.728], [12.173, 9.369, 13.617], [3.388, 6.59, 1.632], [1.865, 5.923, 8.065], [8.762, 1.974, 6.726], [8.189, 7.245, 12.77], [12.714, 8.667, 6.212], [9.642, 12.649, 13.947], [10.436, 0.805, 8.155], [3.602, 8.8, 2.74], [10.699, 9.191, 9.48], [0.939, 7.133, 0.99], [13.592, 10.619, 2.814], [4.514, 2.056, 11.626], [12.07, 4.08, 9.801], [14.134, 9.469, 11.859]], "Sb": [[7.743, 13.872, 3.056], [1.104, 12.571, 2.17], [0.172, 12.885, 13.789], [7.739, 3.761, 10.457], [4.845, 2.628, 6.331], [13.761, 12.049, 8.521], [8.821, 3.73, 3.427], [3.706, 2.567, 8.955], [11.467, 5.83, 11.697], [11.44, 4.966, 3.48], [3.12, 11.161, 11.786], [13.704, 0.68, 10.97], [3.56, 7.614, 9.333], [10.684, 7.51, 4.758], [5.887, 10.099, 2.863], [11.42, 10.697, 7.419], [6.614, 9.59, 10.394], [4.92, 1.201, 0.455], [7.964, 4.485, 6.087], [5.024, 11.897, 9.644], [12.21, 3.031, 5.674], [5.397, 7.704, 6.564], [9.46, 12.994, 11.225], [5.637, 11.39, 13.232], [3.152, 0.431, 5.556], [13.792, 7.12, 8.146], [7.39, 8.245, 4.491], [13.004, 0.397, 7.511], [0.646, 2.188, 5.33], [3.968, 10.252, 6.714]], "Te": [[3.287, 4.268, 12.543], [5.003, 12.848, 1.16], [7.414, 3.415, 13.248], [7.405, 5.948, 2.161], [12.066, 11.795, 0.357], [2.212, 10.04, 0.904], [2.421, 1.464, 1.642], [1.433, 9.585, 9.125], [6.608, 0.62, 7.295], [6.368, 13.568, 11.589], [12.352, 12.309, 11.061], [1.089, 7.181, 12.626], [8.627, 10.546, 0.799], [11.233, 5.017, 0.537], [8.402, 10.285, 6.206], [13.656, 0.621, 3.16], [11.399, 11.625, 4.033], [0.144, 4.429, 1.023], [5.556, 5.138, 9.333], [9.825, 0.887, 4.574], [0.781, 12.092, 5.754], [2.454, 0.274, 11.963], [9.157, 0.481, 0.829], [5.074, 11.977, 4.778], [10.813, 1.844, 10.603], [6.008, 1.728, 3.081], [13.146, 0.993, 13.771], [2.558, 14.304, 8.259], [9.095, 12.977, 8.211], [0.024, 6.216, 4.47], [3.689, 5.035, 3.817], [12.704, 8.358, 1.664], [0.185, 3.623, 10.52], [5.57, 7.526, 13.522]]}}, "structure_relaxed_by_dft": {"cubic_cell_side_angstrom": 14.408, "positions_angstrom": {"Ge": [[8.652, 5.582, 0.027], [9.148, 10.312, 11.007], [4.929, 5.067, 0.209], [1.118, 3.888, 3.191], [7.448, 8.676, 7.896], [9.638, 9.203, 13.184], [2.44, 8.853, 4.877], [12.33, 4.855, 7.528], [1.388, 2.514, 13.725], [12.666, 7.954, 10.54], [3.542, 8.365, 11.822], [10.161, 5.87, 6.883], [12.959, 13.481, 5.157], [2.233, 6.502, 5.567], [9.364, 7.368, 8.652], [1.675, 3.618, 8.565], [0.119, 9.672, 4.768], [9.031, 6.158, 10.76], [12.164, 9.269, 13.61], [3.275, 6.574, 1.583], [1.981, 6.038, 8.063], [8.692, 2.01, 6.743], [8.121, 7.294, 12.761], [12.8, 8.583, 6.202], [9.443, 12.571, 14.045], [10.407, 0.96, 8.238], [3.523, 8.828, 2.639], [10.803, 9.18, 9.499], [0.854, 7.193, 1.028], [13.429, 10.708, 2.767], [4.475, 1.962, 11.922], [12.09, 4.096, 9.862], [14.231, 9.459, 11.867]], "Sb": [[7.823, 13.943, 3.159], [0.979, 12.643, 2.229], [0.201, 12.86, 13.86], [7.844, 3.797, 10.518], [4.856, 2.546, 6.328], [13.979, 11.837, 8.603], [8.698, 3.721, 3.436], [3.996, 2.399, 9.093], [11.512, 5.854, 11.74], [11.312, 4.923, 3.523], [3.263, 11.136, 11.626], [13.525, 0.594, 11.064], [3.863, 7.58, 9.246], [10.677, 7.474, 4.794], [5.71, 10.316, 2.745], [11.603, 10.642, 7.446], [6.683, 9.489, 10.284], [5.005, 1.451, 0.469], [7.94, 4.524, 6.123], [5.146, 11.797, 9.425], [12.827, 2.79, 5.821], [5.605, 7.653, 6.267], [9.382, 12.975, 11.234], [5.699, 11.417, 13.184], [2.821, 0.571, 5.742], [13.88, 7.104, 8.216], [7.526, 8.582, 4.284], [12.944, 0.498, 7.562], [1.247, 3.009, 5.972], [4.019, 10.085, 6.636]], "Te": [[3.286, 4.277, 12.5], [5.148, 13.024, 0.996], [7.549, 3.444, 13.268], [7.248, 5.954, 2.184], [12.02, 11.752, 0.195], [2.105, 10.108, 0.848], [2.466, 1.496, 1.625], [1.325, 9.594, 9.075], [6.615, 0.482, 7.261], [6.376, 13.518, 11.393], [12.325, 12.324, 11.026], [1.247, 7.205, 12.652], [8.652, 10.379, 0.911], [11.16, 5.187, 0.713], [8.331, 10.485, 6.226], [13.567, 0.558, 3.115], [11.338, 11.717, 4.088], [0.047, 4.537, 0.748], [5.575, 5.193, 9.311], [9.885, 0.986, 4.625], [0.734, 12.032, 5.809], [2.355, 0.25, 11.972], [9.33, 0.423, 0.96], [4.865, 12.012, 4.781], [10.663, 1.97, 10.69], [5.958, 1.659, 3.201], [13.228, 0.915, 13.921], [2.634, 14.266, 8.476], [9.163, 13.128, 8.306], [14.37, 6.152, 4.347], [3.63, 5.037, 3.764], [12.398, 8.48, 1.727], [0.152, 3.628, 10.704], [5.488, 7.596, 13.636]]}}, "structure_as_vasp_had_left_it": {"cubic_cell_side_angstrom": 14.425, "positions_angstrom": {"Ge": [[8.659, 5.601, 0.019], [9.167, 10.328, 11.013], [4.93, 5.074, 0.19], [1.143, 3.894, 3.205], [7.464, 8.684, 7.912], [9.649, 9.225, 13.196], [2.449, 8.862, 4.905], [12.345, 4.859, 7.531], [1.364, 2.533, 13.743], [12.686, 7.961, 10.553], [3.533, 8.381, 11.853], [10.17, 5.871, 6.888], [12.975, 13.497, 5.17], [2.245, 6.504, 5.589], [9.381, 7.373, 8.664], [1.681, 3.608, 8.575], [0.124, 9.68, 4.783], [9.047, 6.172, 10.78], [12.175, 9.288, 13.631], [3.274, 6.582, 1.599], [1.988, 6.036, 8.086], [8.711, 2.004, 6.742], [8.119, 7.32, 12.774], [12.815, 8.591, 6.211], [9.497, 12.619, 14.037], [10.43, 0.959, 8.243], [3.526, 8.841, 2.66], [10.823, 9.189, 9.507], [0.843, 7.209, 1.059], [13.457, 10.715, 2.775], [4.45, 1.963, 11.932], [12.096, 4.096, 9.868], [14.249, 9.472, 11.882]], "Sb": [[7.833, 13.96, 3.147], [0.986, 12.674, 2.25], [0.217, 12.877, 13.886], [7.852, 3.809, 10.523], [4.88, 2.543, 6.323], [13.993, 11.859, 8.62], [8.714, 3.714, 3.432], [4.013, 2.39, 9.095], [11.533, 5.854, 11.759], [11.336, 4.922, 3.525], [3.25, 11.156, 11.619], [13.559, 0.6, 11.083], [3.874, 7.59, 9.27], [10.686, 7.479, 4.794], [5.724, 10.325, 2.755], [11.615, 10.658, 7.45], [6.691, 9.502, 10.304], [4.998, 1.437, 0.461], [7.944, 4.522, 6.124], [5.162, 11.82, 9.434], [12.837, 2.793, 5.807], [5.614, 7.658, 6.286], [9.406, 13.0, 11.228], [5.68, 11.421, 13.205], [2.844, 0.56, 5.729], [13.899, 7.107, 8.227], [7.545, 8.568, 4.289], [12.977, 0.509, 7.577], [1.254, 3.003, 5.975], [4.035, 10.097, 6.668]], "Te": [[3.279, 4.291, 12.495], [5.104, 13.021, 1.003], [7.51, 3.475, 13.278], [7.249, 5.954, 2.182], [12.055, 11.774, 0.22], [2.091, 10.115, 0.871], [2.455, 1.492, 1.627], [1.328, 9.605, 9.091], [6.636, 0.471, 7.28], [6.393, 13.527, 11.426], [12.349, 12.33, 11.052], [1.237, 7.21, 12.682], [8.64, 10.444, 0.874], [11.166, 5.18, 0.703], [8.363, 10.479, 6.231], [13.569, 0.56, 3.116], [11.356, 11.722, 4.101], [0.03, 4.541, 0.771], [5.586, 5.193, 9.301], [9.904, 0.984, 4.613], [0.74, 12.05, 5.818], [2.323, 0.247, 11.95], [9.286, 0.457, 0.917], [4.902, 12.02, 4.808], [10.665, 1.97, 10.7], [5.965, 1.664, 3.196], [13.235, 0.913, 13.943], [2.65, 14.275, 8.472], [9.187, 13.139, 8.287], [14.4, 6.165, 4.352], [3.656, 5.045, 3.784], [12.402, 8.484, 1.732], [0.146, 3.624, 10.716], [5.472, 7.62, 13.675]]}}, "notes_on_the_results": {"why_null": "Values of youngs_modulus_gpa, bulk_modulus_gpa and shear_modulus_gpa that aren't known to be sound are left out."}, "run_times": ["melt and quench on a learned NEP in LAMMPS, and an anneal on PET-MAD-S 1.6, 6 runs (97 to 103 atoms): 1,307 to 1,435 s each on 4 vCPUs (AMD EPYC).", "r²SCAN+rVV10 relaxation in our DFT code, 6 runs (97 to 103 atoms): 100 to 261 s each on 8 vCPUs (AMD EPYC).", "r²SCAN optical spectrum and HSE06 levels in our DFT code, 6 runs (97 to 103 atoms): 104 to 193 s each on 16 vCPUs (AMD EPYC)."]}